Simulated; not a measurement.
{"formula": "FeNi3", "space_group": "P6_3/mmc", "property": "relaxed structure and formation energy", "method": {"name": "r²SCAN", "program": "dft", "known_error": "On magnetic metals in our tests, it missed measured formation enthalpies by 0.08 eV per atom and volumes by 2% on average. Its competing phases and elements may have used one too. Put on one zero, their energies agreed within 0.13 meV per atom in nine of ten, but about one magnetic run in fifty ended in another state."}, "notes": ["A learned potential took the relaxation's first steps, and DFT finished it. No distortion of lower symmetry was looked for, except any that an order of spins or orbitals brings, so the crystal may be unstable against one.", "The hull is built from a list of measured and predicted phases of these elements, in the same method. Most of those were relaxed by a learned potential and then loosely by DFT, which in a few left the potential's cell as it was.", "In our tests the cohesive energies of 22 transition metals missed by 0.4 eV per atom on average, and a compound carries its elements' errors in proportion.", "The states at the Fermi level are averaged over about 0.1 eV.", "The formation energy is relative to ferromagnetic bcc Fe and ferromagnetic fcc Ni.", "r²SCAN puts the magnetic metals Cr, Fe and Co too low in energy beside many of their compounds, so one that has been made can seem unstable, most of all where that element is among its competing phases. In our tests, the formation energies of CoSb, Co₂P, Zr₂Co, HfCo₂, FeGe, FeSi and Cr₃Si lay about 0.1 to 0.2 eV per atom above measured ones, but those of Pt's alloys with Cr or Fe (CrPt₃, FePt, FePt₃ and Fe₃Pt) lay about as far below.", "r²SCAN can give a metal moments that are too large, or that the real one lacks, and can choose the wrong order."], "structure": {"cell": {"a": 4.977, "c": 4.04}, "sites": [["Fe", "2c", "1/3", "2/3", 0.25], ["Ni", "6h", 0.8352, 0.6704, 0.25]], "relaxed_in": "r²SCAN", "before_relaxation": {"source": "a calculated one from the Alexandria database", "space_group": "P6_3/mmc", "cell": {"a": 5.023, "c": 4.066}, "sites": [["Fe", "2c", "1/3", "2/3", 0.25], ["Ni", "6h", 0.8345, 0.669, 0.25]]}}, "values": {"formation_energy_eV_per_atom": -0.109, "energy_above_hull_meV_per_atom": 21, "cohesive_energy_eV_per_atom": 4.76, "band_gap_eV": 0.0, "states_at_fermi_level_per_eV_per_atom": 0.65, "unenhanced_sommerfeld_coefficient_mJ_per_K2_per_mol_of_atoms": 1.54, "density_g_per_cm3": 8.89, "volume_Å3_per_atom": 10.83, "magnetic_order": "ferromagnetic", "kind_of_order_is_decided_in_this_method": true, "net_moment_μB_per_formula_unit": 5.25, "dimensions_of_bonding": 3, "is_polar": false, "nearest_neighbours_Å": {"Ni–Ni": 2.46, "Fe–Ni": 2.49}, "neighbours": {"Fe": "12 Ni at 2.49 Å [anticuboctahedron]", "Ni": "8 Ni (2 at 2.46, 4 at 2.47 and 2 at 2.52 Å) and 4 Fe at 2.49 Å [anticuboctahedron]"}, "shortest_distances_of_other_pairs_Å": {"Fe–Fe": 3.51}, "lowest_mixture_of_other_formulas": [{"formula": "Fe3Ni7", "space_group": "C2/m", "share_of_atoms": 0.625, "formation_energy_eV_per_atom": -0.11, "structure_is_from": "Alexandria"}, {"formula": "FeNi5", "space_group": "Cmmm", "share_of_atoms": 0.375, "formation_energy_eV_per_atom": -0.085, "structure_is_from": "Alexandria"}], "energy_above_that_mixture_meV_per_atom": -8}, "measured": ["Measured on Ni3Fe (Cu3Au type, Pm-3m): saturation moment per atom 1.2 μB (0 K, ordered state).", "Measured on Ni3Fe (Cu3Au type, Pm-3m): saturation moment per atom 1.2 μB (ordered, approximate).", "Measured on Ni3Fe (Pm-3m): saturation moment per atom 1.183 μB (magnetic induction).", "Measured on FeNi3 (Pm-3m): volume 11.14 Å³/atom (diffraction)."], "notes_on_the_results": {"notes": ["The crystal lies 21 meV per atom above another structure of this formula, a measured one (COD 9013941) in space group Pm-3m. That structure has a formation energy of −0.130 eV per atom and 10.8 Å³ per atom, and is listed with 4 atoms in its primitive cell. On its own mesh of k-points, that structure's gap is zero in r²SCAN."]}, "run_times": {"relaxation_and_ground_state": ["The learned potential PET-OMat, first guess at the structure, which DFT may not use (8 atoms): 6 s on 4 vCPUs (AMD EPYC).", "r²SCAN single point, 8 runs (8 atoms): from 7 s (441 k-points, light settings) to 19 s (1,200 k-points, spin-polarised) on 4 vCPUs (AMD EPYC), summing to 90 s.", "r²SCAN single point, 6 runs (spin-polarised): from 7 s (16 atoms, 245 k-points, light settings) to 24 s (16 atoms, 240 k-points, light settings) on 16 vCPUs (AMD EPYC), summing to 92 s.", "r²SCAN relaxation, 4 runs (spin-polarised): from 10 s (8 atoms, 1,200 k-points, 5 steps) to 23 s (16 atoms, 240 k-points, 7 steps) on 16 vCPUs (AMD EPYC), summing to 61 s.", "r²SCAN single point (8 atoms, 441 k-points, spin-polarised, light settings): 19 s on 4 vCPUs (AMD EPYC).", "r²SCAN single point with band energies (8 atoms, 1,200 k-points, bands at 209 k-points, spin-polarised): 11 s on 16 vCPUs (AMD EPYC).", "Together these used 51 vCPU-minutes."]}}